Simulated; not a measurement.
{"formula": "TlSbF6", "space_group": "R-3m", "property": "relaxed structure and formation energy", "method": {"name": "r²SCAN", "program": "our DFT code", "known_error": "On oxides and halides in our tests, it missed measured formation enthalpies by 0.07 eV per atom and volumes by 1% on average. Its competing phases and elements may have used any of our builds. Put on one zero, their energies agreed within 0.13 meV per atom in nine of ten, but about one magnetic run in fifty ended in another state."}, "notes": ["The values with spin–orbit coupling rest on a further run, with no atom moved. All the others leave it out. In our tests on six compounds, our DFT code and VASP differed by 0.01 eV per atom on average in the coupling's effect on the formation energy.", "The hull is built from a list of measured and predicted phases of these elements, in the same method. Most of those were relaxed by a learned potential and then loosely by DFT, which in a few left the potential's cell as it was.", "Without spin–orbit coupling, which lowers free atoms of Tl, Pb, Bi and Po, the cohesive energy is too high.", "The formation energy is relative to hcp Tl, rhombohedral Sb and F₂ molecules.", "A real form can lie above another if it is made at high pressure or temperature. DFT can also misrank two forms, as r²SCAN puts rutile above anatase, and hcp Co above bcc.", "Without spin–orbit coupling, the gap in r²SCAN of a halide of Tl or Pb is typically about 10% too narrow."], "caution": "Some of these results are doubtful; see the notes after them.", "structure": {"cell": {"a": 7.754, "c": 7.717}, "sites": [["Tl", "3a", 0, 0, 0], ["Sb", "3b", 0, 0, 0.5], ["F", "18h", 0.114, 0.886, 0.6451]], "relaxed_in": "r²SCAN", "before_relaxation": {"source": "a calculated one from the Materials Project", "space_group": "R-3m", "cell": {"a": 7.692, "c": 7.709}, "sites": [["Tl", "3a", 0, 0, 0], ["Sb", "3b", 0, 0, 0.5], ["F", "18h", 0.1151, 0.8849, 0.645]]}}, "values": {"formation_energy_eV_per_atom": -2.47, "energy_above_hull_meV_per_atom": 6, "cohesive_energy_eV_per_atom": 3.71, "band_gap_eV": 4.92, "gap_is_direct": false, "least_direct_gap_eV": 5.15, "density_g_per_cm3": 5.46, "volume_Å3_per_atom": 16.74, "magnetic_order": "none", "formation_energy_with_spin_orbit_eV_per_atom": -2.437, "band_gap_with_spin_orbit_eV": 4.86, "least_direct_gap_with_spin_orbit_eV": 5.08, "dimensions_of_bonding": 3, "is_polar": false, "nearest_neighbours_Å": {"Sb–F": 1.9, "Tl–F": 2.95}, "neighbours": {"Tl": "12 F (6 at 2.95 and 6 at 3.14 Å)", "Sb": "6 F at 1.90 Å [SbF₆ octahedron]", "F": "1 Sb at 1.90 Å and 2 Tl at 2.95 and 3.14 Å"}, "shortest_distances_of_other_pairs_Å": {"Tl–Sb": 3.86}, "lowest_mixture_of_other_formulas": [{"formula": "SbF4", "space_group": "P2_1/c", "share_of_atoms": 0.481, "formation_energy_eV_per_atom": -2.474, "structure_is_from": "the Materials Project"}, {"formula": "Tl3F5", "space_group": "Pnma", "share_of_atoms": 0.308, "formation_energy_eV_per_atom": -2.007, "structure_is_from": "Alexandria"}, {"formula": "TlSb3F18", "space_group": "P-3", "share_of_atoms": 0.211, "formation_energy_eV_per_atom": -2.359, "structure_is_from": "the Materials Project"}], "energy_above_that_mixture_meV_per_atom": -164}, "notes_on_the_results": {"notes": ["A learned potential took the relaxation's first steps, and DFT finished it. Its relaxation looked for no distortion of lower symmetry, except any that an order of spins or orbitals brings. A separate calculation of its harmonic phonons, in the same method, gave an imaginary mode. That may mean that the crystal would distort at 0 K. These values are for the structure as given.", "Through its 12 F, Tl shares faces with 2 Sb, edges with 6 Tl, and corners with 6 Sb. Through its 6 F, Sb shares faces with 2 Tl, and corners with 6 Tl.", "The crystal lies 6 meV per atom above another structure of this formula, one built by analogy with a form of TlAsF₆, in space group R-3. That structure has a formation energy of −2.475 eV per atom and 16.1 Å³ per atom, and is listed with 8 atoms in its primitive cell. On its own mesh of k-points, that structure's gap is 5.0 eV in r²SCAN.", "The relaxed crystal is itself among the listed phases, one from the Materials Project, and the Materials Project or the COD lists a sample in its space group.", "No moments survive from a start with parallel spins.", "The band gap is indirect, from a point near k = (0, 0.59, 0.64) to the zone-boundary point k = (0.5, 0, 0.5). The least direct gap lies at the zone-boundary point k = (0.5, 0, 0.5). Here k is in the reciprocal axes of the conventional cell."]}, "run_times": {"relaxation_and_ground_state": ["Our DFT code, r²SCAN single point, 2 runs (8 atoms): 3 s (54 k-points) and 6 s (80 k-points, spin-polarised) on 4 vCPUs (AMD EPYC).", "Our DFT code, r²SCAN relaxation (8 atoms, 80 k-points, 6 steps): 9 s on 4 vCPUs (AMD EPYC).", "Our DFT code, r²SCAN relaxation (8 atoms, 7×7×7 k-mesh, 2 steps): 4 s on 16 vCPUs (AMD EPYC).", "Our DFT code, r²SCAN single point with band energies, 3 runs (8 atoms, 80 k-points): from 3 s (bands at 16 k-points) to 7 s (bands at 62 k-points) on 4 vCPUs (AMD EPYC), summing to 15 s.", "Our DFT code, r²SCAN+SOC single point with band energies (8 atoms, 54 k-points, bands at 10 k-points): 6 s on 4 vCPUs (AMD EPYC).", "Together these used 3.7 vCPU-minutes."]}}